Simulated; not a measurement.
{"formula": "Pd5Cu6Au", "space_group": "Immm", "property": "plasma frequency and Fermi velocity", "method": {"name": "r²SCAN", "program": "The DFT code and BoltzTraP2 26.3.1", "known_error": "In our tests on 28 metals, its plasma frequencies missed the measured ones by 13% in the median and were mostly too high, most of all in the magnets Fe and FeSn, at 1.7 and 2.6 times the measured."}, "notes": ["BoltzTraP2 interpolated the bands from 1513 irreducible k-points. The sums over the Fermi surface are at 300 K, without spin–orbit coupling. The plasma frequency is Drude's, unscreened. All electrons are taken to have one mean free path λ, which isn't calculated. Correlations that make electrons heavier are left out."], "structure": {"cell": {"a": 4.229, "b": 5.997, "c": 12.686}, "sites": [["Pd", "2a", 0, 0, 0], ["Pd", "4i", 0, 0, 0.3342], ["Pd", "4j", 0.5, 0, 0.1677], ["Cu", "4h", 0, 0.2563, 0.5], ["Cu", "8l", 0, 0.2469, 0.1681], ["Au", "2d", 0.5, 0, 0.5]], "relaxed_in": "r²SCAN", "starting_structure": "a calculated one from the Alexandria database"}, "values": {"plasma_frequency_eV": 5.83, "rms_fermi_velocity_1e5_m_per_s": 8.86, "resistivity_times_mean_free_path_1e-16_ohm_m2": 13.0, "lowest_plasma_frequency_eV": 5.74, "highest_plasma_frequency_eV": 5.89, "resistivity_times_mean_free_path_along_best_axis_1e-16_ohm_m2": 12.7, "resistivity_times_mean_free_path_along_worst_axis_1e-16_ohm_m2": 13.4}, "ground_state": {"method": "r²SCAN", "program": "dft", "energy_above_hull_meV_per_atom": 0, "magnetic_order": "none"}, "notes_on_the_results": {"notes": ["The plasma frequency is 5.89 eV along b, 5.85 along c and 5.74 along a, with a root mean square of 5.83. On their own k-mesh, these sums have 0.22 states per eV and atom at the Fermi level.", "The resistivity times λ is 12.7 × 10⁻¹⁶ Ω m² along b, 13.0 along c and 13.4 along a, with a harmonic mean of 13.0."]}, "run_times": {"this_property": ["r²SCAN single point with band energies, 9 runs (12 atoms, 243 k-points): from 12 s (bands at 93 k-points) to 38 s (bands at 505 k-points) on 16 vCPUs, summing to 3.9 min.", "BoltzTraP2, band interpolation and Boltzmann transport, 4 runs (12 atoms, 9 bands): from 20 s (221 irreducible k-points) to 26 s (1,513 irreducible k-points) on 4 vCPUs (Intel Xeon), summing to 88 s.", "Together these used 68 vCPU-minutes."]}}